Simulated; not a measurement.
{"formula": "AgMoF6", "space_group": "P-1", "property": "band gap", "method": {"name": "HSE06, without phonons or spin–orbit coupling", "program": "dft", "known_error": "In our one test on a magnet of a 4d or 5d metal HSE06's gap was about 2 eV wider than the measured one, and in 44 magnetic insulators of 3d metals it missed by 0.7 eV on average."}, "notes": ["The least direct gap is taken within one spin.", "An atomic sphere holds only a third to three quarters of a 4d or 5d ion's spin.", "Coordinates of k are in the reciprocal axes of the conventional cell.", "The remaining notes are on the crystal's structure and ground state.", "The gap in r²SCAN+U may be too narrow, but a U on Mo or W can also open a gap in a crystal that is really a metal.", "r²SCAN+U can choose the wrong magnetic order, or give one to a crystal that really has none.", "A U can give moments to a compound with one d electron that really has none, as it does the metal SrVO₃, and VO₂, whose ions really pair.", "With a U, an order of the d orbitals can distort a crystal far more than it really does."], "caution": "The crystal's structure or ground state is in some doubt; see the notes after the results.", "values": {"band_gap_eV": 1.89, "gap_type": "indirect", "valence_top_at": "Γ", "conduction_bottom_at": "zone-boundary point k = (0.5, 0.5, 0.5)", "least_direct_gap_eV": 1.98, "least_direct_gap_at": "Γ", "sizes_of_the_largest_moments_within_atomic_spheres_μB": {"Mo": 0.53}}, "structure": {"cell": {"a": 5.11, "b": 5.252, "c": 6.049, "alpha": 64.77, "beta": 65.17, "gamma": 61.33}, "sites": [["Ag", "1a", 0, 0, 0], ["Mo", "1h", 0.5, 0.5, 0.5], ["F", "2i", 0.1225, 0.448, 0.7114], ["F", "2i", 0.287, 0.8678, 0.2821], ["F", "2i", 0.4367, 0.7166, 0.709]], "relaxed_in": "r²SCAN+U (U = 2.7 eV on Mo)", "starting_structure": "a calculated one from the Open Quantum Materials Database"}, "ground_state": {"method": "r²SCAN+U", "program": "dft", "energy_above_hull_meV_per_atom": 0, "band_gap_eV": 1.12, "magnetic_order": "ferromagnetic", "kind_of_order_is_decided_in_this_method": false}, "notes_on_the_results": {"notes": ["Both edges belong to the majority spin.", "The remaining notes are on the crystal's structure and ground state.", "The crystal's relaxation began in space group R-3 with 8 atoms in the primitive cell, and didn't keep that symmetry.", "The magnetic order is undecided, since the lowest states are too close to rank with confidence.", "The gap depends on the order: in r²SCAN+U and on the same k-points, another state, with opposed spins and no net moment, has a gap that is 0.25 eV wider."]}, "run_times": {"this_property": ["HSE06 single point with band energies (8 atoms, 60 k-points, bands at 7 k-points, spin-polarised): 24 s on 16 vCPUs (AMD EPYC)."]}}